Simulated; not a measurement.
{"formula": "CeAl2Ge2", "space_group": "P-3m1", "property": "plasma frequency and Fermi velocity", "method": {"name": "r²SCAN", "program": "The DFT code and BoltzTraP2 26.3.1", "known_error": "In our tests on 28 metals, its plasma frequencies missed the measured ones by 13% in the median and were mostly too high, most of all in the magnets Fe and FeSn, at 1.7 and 2.6 times the measured."}, "notes": ["BoltzTraP2 interpolated the bands from 697 irreducible k-points. The sums over the Fermi surface are at 300 K, without spin–orbit coupling. The plasma frequency is Drude's, unscreened. All electrons are taken to have one mean free path λ, which isn't calculated. Correlations that make electrons heavier are left out.", "These are the figures of the magnetic order that is given, and can change much with that order.", "Where Ce's 4f states lie at the Fermi level, their correlation can make the real velocity and plasma frequency far lower.", "The remaining notes are on the crystal's structure and ground state.", "r²SCAN leaves the 4f electron of trivalent Ce at the Fermi level, which can make an insulator a metal. A partly filled 4f shell has several states in r²SCAN, and a calculation can end in one that is up to 0.1 eV per atom above the lowest.", "r²SCAN can give a metal moments that are too large, or that the real one lacks, and can choose the wrong order."], "caution": "The crystal's structure or ground state is in some doubt; see the notes after the results.", "values": {"plasma_frequency_eV": 3.84, "rms_fermi_velocity_1e5_m_per_s": 5.37, "resistivity_times_mean_free_path_1e-16_ohm_m2": 18.8, "lowest_plasma_frequency_eV": 1.76, "highest_plasma_frequency_eV": 4.53, "resistivity_times_mean_free_path_along_best_axis_1e-16_ohm_m2": 13.8, "resistivity_times_mean_free_path_along_worst_axis_1e-16_ohm_m2": 69.9}, "structure": {"cell": {"a": 4.268, "c": 6.977}, "sites": [["Ce", "1a", 0, 0, 0], ["Al", "2d", "1/3", "2/3", 0.3632], ["Ge", "2d", "1/3", "2/3", 0.7312]], "relaxed_in": "r²SCAN", "starting_structure": "a calculated one from the Materials Project"}, "ground_state": {"method": "r²SCAN", "program": "dft", "energy_above_hull_meV_per_atom": 0, "magnetic_order": "antiferromagnetic", "kind_of_order_is_decided_in_this_method": false}, "notes_on_the_results": {"notes": ["The plasma frequency is 4.53 eV in the ab plane and 1.76 along c, with a root mean square of 3.84. On their own k-mesh, these sums have 0.43 states per eV and atom at the Fermi level.", "The resistivity times λ is 13.8 × 10⁻¹⁶ Ω m² in the ab plane and 69.9 along c, with a harmonic mean of 18.8.", "The remaining notes are on the crystal's structure and ground state.", "The magnetic order is undecided, since the states that were compared may fill their orbitals differently.", "In its magnetic order, a distortion strains the crystal by up to 0.4%, which is averaged out in the structure that is given."]}, "run_times": {"this_property": ["r²SCAN single point with band energies, 5 runs (10 atoms, 400 k-points, spin-polarised): from 2.4 min (bands at 95 k-points) to 5.3 min (bands at 320 k-points) on 16 vCPUs (AMD EPYC), summing to 16 min.", "BoltzTraP2, band interpolation and Boltzmann transport, 3 runs (10 atoms, 12 bands): from 7 s (95 irreducible k-points) to 9 s (697 irreducible k-points) on 4 vCPUs (AMD EPYC), summing to 23 s.", "Together these used 4.3 vCPU-hours."]}}